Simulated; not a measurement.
{"formula": "BaRhNbO6", "space_group": "C2", "property": "altermagnetism and spin splitting", "method": {"name": "r²SCAN", "program": "dft", "known_error": "Its classing of a given order agreed with a second analysis for all 137 antiferromagnets in our tests, so it is as sure as the calculated order and structure."}, "notes": ["These values belong to the calculated collinear order, which may well not be the real one, and another order would have others.", "The remaining notes are on the crystal's structure and ground state.", "r²SCAN can choose the wrong magnetic order, or give one to a crystal that really has none."], "caution": "The crystal's structure or ground state is in some doubt; see the notes after the results.", "structure": {"cell": {"a": 12.403, "b": 9.027, "c": 5.328, "beta": 113.88}, "sites": [["Ba", "2a", 0, 0, 0], ["Ba", "2b", 0, 0.4251, 0.5], ["Rh", "4c", 0.2489, 0.2939, 0.2692], ["Nb", "4c", 0.2287, 0.6355, 0.2048], ["O", "4c", 0.1481, 0.4686, 0.2671], ["O", "4c", 0.1487, 0.2479, 0.8899], ["O", "4c", 0.1521, 0.6436, 0.8061], ["O", "4c", 0.1534, 0.7896, 0.3122], ["O", "4c", 0.154, 0.1698, 0.3922], ["O", "4c", 0.1611, 0.9494, 0.778]], "relaxed_in": "r²SCAN", "starting_structure": "a calculated one from the Alexandria database"}, "values": {"is_altermagnet": false, "largest_spin_moment_within_a_sphere_μB": 0.86}, "ground_state": {"method": "r²SCAN", "program": "dft", "energy_above_hull_meV_per_atom": 109, "magnetic_order": "antiferromagnetic", "kind_of_order_is_decided_in_this_method": false}, "notes_on_the_results": {"notes": ["In the calculated order, spins are opposed in half of the Rh–Rh pairs at 5.13 Å and in none at 5.33 Å. The real crystal's pattern can be another.", "It isn't an altermagnet, since a translation takes one spin's atoms to the other's, which makes the two spins' bands the same at every k-point. None of the orders that were searched is one.", "The remaining notes are on the crystal's structure and ground state.", "The crystal's relaxation began in space group P312 with 9 atoms in the primitive cell, and didn't keep that symmetry.", "The pattern of the opposed spins is in doubt, since the order that was lowest in rougher runs seems to lack a change of structure by which the ground state gained.", "Against the structure on which the magnetic orders were first compared, the lowest one's relaxation strains the crystal by up to 1.6% and shifts atoms by up to 0.34 Å.", "Without a U, the gap in r²SCAN of a compound with moments on an open d shell can be several times too narrow.", "The ground state leaves out spin–orbit coupling, which is strong on Rh, and can change or remove the moments, and with them the order and any gap."]}}